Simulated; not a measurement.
{"formula": "Mg3MoO6", "space_group": "R-3", "property": "Seebeck coefficient against doping and temperature", "of": {"carriers": "holes"}, "method": {"name": "Boltzmann equation at a constant relaxation time, on HSE06's bands with spin–orbit coupling, as our own script fitted them to its levels and r²SCAN's", "program": "The DFT code and BoltzTraP2 26.3.1", "known_error": "In our only tests with gaps over 1 eV in r²SCAN, on three oxides and TiCoSb, whose gaps reach 2.2 eV, it fell short of all 14 measured coefficients, typically by a third."}, "notes": ["BoltzTraP2 interpolated the bands from 148 k-points that symmetry leaves distinct, and misses further points near the edges by about 2 meV.", "Each mass is that of one parabolic band with as many holes and the same conductivity or Seebeck coefficient.", "The values without an axis are for grains of all orientations side by side.", "While one sign of carrier conducts, the coefficient depends on how the relaxation time changes with energy, and not on its length. The second set of values has scattering in proportion to the density of states, which in doped crystals missed measurements by more, nearly always falling short, and sometimes had the wrong sign.", "Doping only moves the Fermi level in the static crystal's bands, which is crude at 10²¹ per cm³. Phonon drag and polarons are left out, and whether the crystal can be so doped or so heated isn't calculated.", "The remaining notes are on the crystal's structure and ground state.", "The gap in r²SCAN is typically 20 to 30% too narrow, by our tests."], "caution": "Some of these results are doubtful; see the notes after them.", "structure": {"cell": {"a": 8.607, "c": 10.115}, "sites": [["Mg", "18f", 0.0429, 0.2701, 0.2063], ["Mo", "3a", 0, 0, 0], ["Mo", "3b", 0, 0, 0.5], ["O", "18f", 0.0214, 0.1865, 0.8861], ["O", "18f", 0.0241, 0.1975, 0.3971]], "relaxed_in": "r²SCAN", "starting_structure": "a calculated one from the Alexandria database"}, "values": {"net_doping_per_cm3": [1e+18, 1e+19, 1e+20, 1e+21], "seebeck_coefficient_microvolt_per_K": {"300 K": [775, 577, 378, 177], "600 K": [813, 614, 416, 214], "900 K": [844, 646, 448, 249]}, "seebeck_coefficient_with_scattering_by_density_of_states_microvolt_per_K": {"300 K": [759, 561, 364, 171], "600 K": [801, 603, 404, 202], "900 K": [822, 624, 425, 224]}, "seebeck_coefficient_by_axis_microvolt_per_K": {"a": {"300 K": [788, 590, 391, 187], "600 K": [820, 622, 423, 220], "900 K": [850, 652, 454, 254]}, "c": {"300 K": [756, 558, 360, 160], "600 K": [799, 600, 402, 201], "900 K": [832, 634, 436, 238]}}, "conductivity_over_relaxation_time_1e18_per_ohm_m_s": {"300 K": [0.0044, 0.044, 0.44, 4.6], "600 K": [0.0042, 0.042, 0.42, 4.1], "900 K": [0.0035, 0.035, 0.35, 3.4]}, "conductivity_over_relaxation_time_by_axis_1e18_per_ohm_m_s": {"a": {"300 K": [0.0039, 0.039, 0.39, 4.3], "600 K": [0.004, 0.04, 0.4, 4.0], "900 K": [0.0035, 0.035, 0.35, 3.4]}, "c": {"300 K": [0.0054, 0.054, 0.54, 5.3], "600 K": [0.0045, 0.045, 0.45, 4.2], "900 K": [0.0035, 0.035, 0.35, 3.3]}}, "fermi_level_below_the_valence_band_top_eV": {"300 K": [-0.17, -0.11, -0.05, 0.02], "600 K": [-0.38, -0.26, -0.14, -0.01], "900 K": [-0.62, -0.44, -0.26, -0.07]}, "conductivity_mass_in_electron_masses": {"300 K": [6.4, 6.4, 6.4, 6.1], "600 K": [6.7, 6.7, 6.7, 6.9], "900 K": [8.0, 8.0, 8.1, 8.4]}, "seebeck_mass_in_electron_masses": {"300 K": [8.9, 8.9, 8.8, 7.8], "600 K": [5.9, 5.9, 5.9, 5.4], "900 K": [5.0, 5.0, 5.0, 4.8]}, "highest_power_factor_over_relaxation_time_1e10_W_per_m_K2_s": {"300 K": 14, "600 K": 19, "900 K": 21}, "doping_at_that_power_factor_per_cm3": {"300 K": 1e+21, "600 K": 1e+21, "900 K": 1e+21}, "seebeck_coefficient_at_that_power_factor_microvolt_per_K": {"300 K": 177, "600 K": 214, "900 K": 249}, "gap_of_these_bands_eV": 3.81}, "ground_state": {"method": "r²SCAN", "program": "dft", "energy_above_hull_meV_per_atom": 61, "magnetic_order": "none"}, "notes_on_the_results": {"notes": ["The holes are so heavy that they may hop rather than move in bands, which the calculation assumes.", "The bands are r²SCAN's, corrected by a fit to HSE06's own levels at 36 k-points. Near the edges the fit misses a point that is left out of it by about 2 meV, on average.", "The bands have a gap of 3.81 eV, against a gap of 2.80 eV in r²SCAN with spin–orbit coupling.", "Within 0.3 eV of their top, the valence bands have maxima at the zone-boundary point k = (0, 1, 0.5) (one valley), at a point near k = (0.52, −0.18, 0.1) (6 valleys, 0.20 eV lower), at Γ (one valley, 0.25 eV lower) and at a point near k = (0.08, 0.48, 0) (6 valleys, 0.28 eV lower). Here k is in the reciprocal axes of the conventional cell. Valleys with a barrier of under 15 meV between them count as one.", "The highest power factor is sought among the dopings of 10¹⁷ to 10²¹ per cm³ that give the coefficient the carriers' own sign, and leave the Fermi level within 0.5 eV of the gap. At 300, 600 and 900 K it is still rising at one of those limits.", "The remaining notes are on the crystal's structure and ground state.", "Another structure of this formula, one from Alexandria in space group R3, lies 17 meV per atom below the crystal."]}, "run_times": {"this_property": ["r²SCAN+SOC single point with band energies, 5 runs (20 atoms, 54 k-points): from 10 s (bands at 6 k-points) to 24 s (bands at 73 k-points) on 16 vCPUs (AMD EPYC), summing to 86 s.", "Gaussian-process model of a hybrid's correction to the bands, 3 runs: 1 to 2 s each on 4 vCPUs (AMD EPYC), summing to 5 s.", "HSE06+SOC single point with band energies, 3 runs (20 atoms, 3×3×3 k-mesh, light settings): from 2.3 min (bands at 9 k-points) to 2.5 min (bands at 12 k-points) on 16 vCPUs (AMD EPYC), summing to 7.2 min.", "BoltzTraP2, band interpolation and Boltzmann transport (20 atoms, 20 bands, 148 irreducible k-points): 6 s on 4 vCPUs (AMD EPYC).", "BoltzTraP2, band interpolation and search for valleys (20 atoms, 20 bands, 148 irreducible k-points): 3 s on 4 vCPUs (AMD EPYC).", "Together these used 2.3 vCPU-hours."]}}